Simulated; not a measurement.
{"formula": "Ag2MgGeO4", "space_group": "I-4", "property": "point defect", "of": {"defect": "N on O's site"}, "method": {"name": "HSE06 supercell at one k-point, with the atoms held where r²SCAN left them after a search in PBEsol, and corrected for its size, with a higher spin's energy counted from its closed shell's by a second code", "program": "VASP 6.6.1, with our DFT code for the band gap and the permittivities, our DFT code for the energy of a higher spin against its closed shell, and pydefect 0.10.1 for the correction", "known_error": "Only two deep acceptors' levels were checked, which were 0.06 and 0.13 eV deeper than measured. None of those checks against measurement had a state whose energy was counted from its closed shell's by a second code, as one is here."}, "notes": ["Charges from +1 to −1 were calculated, in a supercell of 64 atoms whose images lie 10.1 Å apart. There, at one mean-value k-point, away from Γ, VASP relaxed nine defect structures with PBEsol, and then, with r²SCAN, the best at each charge that the defect held. A relaxation stops, often at its first step in the second functional, once it is predicted to gain under 4 meV more in the first or 8 meV in the second, and that gain is counted. One that runs out of steps may have up to 50 meV left. The size correction (after Kumagai and Oba) uses a static permittivity of 8.4 to 12.4 by axis.", "The remaining notes are on the crystal's structure and ground state.", "r²SCAN puts Cu's and Ag's filled d levels too high, so such a compound's gap is typically 0.8 to 1.5 eV too narrow, and can close."], "caution": "Some of these results are doubtful; see the notes after them.", "structure": {"cell": {"a": 5.054, "c": 8.599}, "sites": [["Ag", "2a", 0, 0, 0], ["Ag", "2c", 0, 0.5, 0.25], ["Mg", "2b", 0, 0, 0.5], ["Ge", "2d", 0, 0.5, 0.75], ["O", "8g", 0.1624, 0.2665, 0.6324]], "relaxed_in": "r²SCAN", "starting_structure": "a calculated one from the Alexandria database"}, "values": {"host_band_gap_eV": 1.98, "stable_charges": [1, 0, -1], "transition_levels": [{"charges": "+1/0", "above_valence_band_eV": null, "below_conduction_band_eV": null}, {"charges": "0/-1", "above_valence_band_eV": 1.72, "below_conduction_band_eV": 0.26}]}, "ground_state": {"method": "r²SCAN", "program": "our DFT code", "energy_above_hull_meV_per_atom": 42, "magnetic_order": "none"}, "notes_on_the_results": {"notes": ["VASP then ran HSE06 on four of the defect's structures and on the perfect cell, with the atoms held. Those are the states that were stable in r²SCAN or might become so, and the hybrid hasn't tested any other charge. The valence-band top is the perfect cell's highest level, moved by r²SCAN's step from its k-point to the true top, and the gap of 2.0 eV is HSE06's by our DFT code.", "As the Fermi level rises through the gap, the defect's charge goes from +1 to 0, then −1. (0/−1) lies 1.72 eV above the valence-band top and 0.26 eV below the conduction-band bottom.", "At a charge of −1, it has 1 Ge at 1.79 Å, 1 Mg at 1.98 Å and 2 Ag at 2.16 Å, where O had 1 Ge at 1.76 Å, 1 Mg at 1.95 Å and 1 Ag at 2.37 Å. At a charge of 0, with one unpaired electron and 66% of the atoms' spin on one N and one Ag, it has 1 Ge at 1.82 Å, 1 Mg at 2.01 Å and 2 Ag at 2.13 Å, where O had 1 Ge at 1.76 Å, 1 Mg at 1.95 Å and 1 Ag at 2.37 Å. At a charge of +1, with two unpaired electrons and 58% of the atoms' spin on one N and one Ag, it has 1 Ge at 1.87 Å, 1 Mg at 2.08 Å and 2 Ag at 2.15 Å, where O had 1 Ge at 1.76 Å, 1 Mg at 1.95 Å and 1 Ag at 2.37 Å.", "Where a closed shell's last filled and first empty orbitals lay close in energy and were at least partly localised, our DFT code relaxed it in r²SCAN both without spin and as a triplet. For the charge of +1, where they lay 0.08 eV apart, the triplet was then relaxed in VASP too, and there it lies 0.75 eV higher than the closed shell once the spread carriers have moved with the band edges (0.11 eV lower before). So the spin at +1 is unsure in r²SCAN. Our DFT code then ran HSE06 on both spins, each held at its own structure in r²SCAN. The higher spin's energy is VASP's for the closed shell plus our DFT code's difference, and its atoms' spins are our DFT code's, by Hirshfeld's partition. In HSE06 the triplet at +1 is 0.35 eV lower than the closed shell, and takes its place. At the closed shell's structure instead, the triplet lies 0.12 eV lower than the closed shell. No state with opposed spins and no net moment was sought.", "At a charge of +1, HSE06 leaves a force of 0.9 eV/Å, net of any in the perfect cell, on an atom, so that state might gain up to some tenths of an eV by relaxing.", "Each charge's spin was chosen at a k-point that splits degenerate levels, and in PBEsol unless another came close there or a triplet was run as above, so a higher one may be the true one. Only the nearest neighbours are listed, so longer bonds may be left out.", "In the study in r²SCAN, the last hole at a charge of +1 is bound hardly more deeply, if at all, than one that traps itself in the perfect crystal, which gains 0.56 eV with its self-interaction avoided. So it may belong or pass to the host, and that charge may not be stable.", "With two or more holes, this defect may have a lower structure than the search found, since the atoms around it can then bond or move in more ways than were tried. So the values that this is likeliest to change aren't given, and the others are for the structures that were found."]}, "run_times": {"this_property": ["Our DFT code, r²SCAN single point (8 atoms, 75 k-points): 3 s on 4 vCPUs (AMD EPYC 9R05).", "Our DFT code, HSE06 single point with band energies (8 atoms, 128 k-points, bands at 1 k-point): 35 s on 16 vCPUs (Intel Xeon).", "Our DFT code, r²SCAN single point with band energies (8 atoms, 6×6×6 k-mesh, bands at 4 k-points): 6 s on 4 vCPUs (Intel Xeon 6975P-C).", "Our DFT code, r²SCAN DFPT Γ-point phonons, permittivity and Born charges with their ground state (8 atoms, 6×6×6 k-mesh, further k-points of its own for the field's response): 1.9 min on 4 vCPUs (AMD EPYC 9R45).", "pydefect, finite-size charge corrections, 20 runs: 2 to 3 s each on 4 vCPUs (AMD EPYC), summing to 49 s.", "Our DFT code, r²SCAN relaxation of a supercell's atoms, to compare its spins, 2 runs (64 atoms, 1 k-point): 2.3 min (3 steps) and 11 min (spin-polarised, 6 steps) on 4 vCPUs (Intel Xeon).", "Our DFT code, HSE06 single point of a supercell, to compare its spins, 3 runs (64 atoms, 1 k-point): from 7.0 min to 13 min (both of those: spin-polarised) on 4 vCPUs (Intel Xeon), summing to 27 min.", "Its runs, timed or not, include those on the perfect crystal, and the semilocal search for the defect's structures."]}}